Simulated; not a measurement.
{"formula": "RbCe2Se3", "space_group": "P6_3/mmc", "property": "magnetic ground state among collinear orders", "method": {"name": "r²SCAN+rVV10", "program": "dft", "known_error": "On compounds of Ce, Yb and the actinides in our tests, it told rightly whether a magnet has a net moment or is an antiferromagnet in 29 of 41, and gave moments to 30 of 43 that have no magnetic order. Its competing phases and elements may have used any of our builds. Put on one zero, their energies agreed within 0.13 meV per atom in nine of ten, but about one magnetic run in fifty ended in another state."}, "notes": ["The moments are spins alone, and a site's is that within a sphere whose radius is about 0.4 of its atom's shortest bond.", "r²SCAN leaves the 4f electron of trivalent Ce at the Fermi level, which can make an insulator a metal. A partly filled 4f shell has several states in r²SCAN, and a calculation can end in one that is up to 0.1 eV per atom above the lowest.", "r²SCAN+rVV10 can give a metal moments that are too large, or that the real one lacks, and can choose the wrong order.", "The moment on Ce is the spin alone, without the orbital moment, which opposes the spin and is usually larger."], "caution": "Some of these results are doubtful; see the notes after them.", "values": {"magnetic_order": "antiferromagnetic", "kind_of_order_is_decided_in_this_method": false, "net_moment_μB_per_formula_unit": 0.0, "site_moments_μB": {"Ce": [1.06, -1.06]}, "list_of_orders_from_another_structure_or_filling": [{"order": "the ground state's order (spins opposed in 2/3 of the Ce–Ce pairs at 4.29 Å, 2/3 at 4.32 Å, none at 6.09 Å and none at 7.96 Å)", "energy_meV_per_magnetic_atom": -197}, {"order": "spins opposed in 2/3 of the Ce–Ce pairs at 4.29 Å, 2/3 at 4.32 Å, none at 6.09 Å and all at 7.96 Å", "energy_meV_per_magnetic_atom": -197}, {"order": "spins opposed in none of the Ce–Ce pairs at 4.29 Å, all at 4.32 Å, all at 6.09 Å and all at 7.96 Å", "energy_meV_per_magnetic_atom": -189}, {"order": "spins opposed in 2/3 of the Ce–Ce pairs at 4.29 Å, 1/3 at 4.32 Å, all at 6.09 Å and none at 7.96 Å", "energy_meV_per_magnetic_atom": -189}, {"order": "parallel spins", "energy_meV_per_magnetic_atom": 0}]}, "structure": {"cell": {"a": 4.311, "c": 22.936}, "sites": [["Rb", "2b", 0, 0, 0.25], ["Ce", "4f", "1/3", "2/3", 0.0768], ["Se", "2a", 0, 0, 0], ["Se", "4f", "1/3", "2/3", 0.6475]], "relaxed_in": "r²SCAN+rVV10", "starting_structure": "a calculated one from the Alexandria database"}, "ground_state": {"method": "r²SCAN+rVV10", "program": "dft", "energy_above_hull_meV_per_atom": 15}, "notes_on_the_results": {"notes": ["By their coarse meshes of k-points, the list's energies can be several meV off.", "The runs in the list of orders had another structure, spin state or filling of the orbitals than the ground state, so their energies don't measure the coupling of its spins.", "The magnetic order is undecided, since the states that were compared may fill their orbitals differently. The values are for the one that ends lowest. Spins are opposed in 2/3 of the Ce–Ce pairs at 4.31 Å and in none at 6.10 Å. The spins form alternating (110) layers, 2.2 Å apart. The pairs that Se bridges at over 140° are Ce–Se–Ce at 6.10 Å (180°), all parallel.", "This is the lowest state found from 14 collinear starts. The list's distances and energies, per Ce, are from rougher runs with fewer k-points, on the structure to which parallel spins first relaxed. With the two compared states relaxed and with the full k-points, this state lies 72 meV per Ce below parallel spins. The list leaves out further states, from −189 up.", "In our runs on such 4f spins, the parallel order and the best opposed one mostly lie within a few meV, so a difference this large probably comes from another filling of the 4f orbitals. So the order is in doubt.", "Parallel spins gain 126 meV per Ce on leaving the crystal's symmetry, under which the electrons share a degenerate level's orbitals equally. That comes from filling some of those orbitals rather than others, together with the distortion, and mostly from the filling if the atoms hardly move. The comparison of the orders allows for it.", "Spin–orbit coupling, which the search of orders leaves out, splits an f shell's levels by itself, so the real crystal may gain nothing by distorting."]}}